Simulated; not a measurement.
{"formula": "C8H21O4PS", "space_group": "P-1", "property": "orbital make-up of the electronic states", "method": {"name": "r²SCAN+rVV10, with Löwdin's projections of the states", "program": "our DFT code", "known_error": "In our tests on 61 crystals, our DFT code and VASP agreed within 0.05 eV on a centre and 1 point on a share nine times in ten, but another choice of orbitals often changes a share by 10 to 60% of itself, and typically moves a centre by 0.1 eV, or by 0.3 for an early metal's d and 0.7 for a metal's p."}, "notes": ["Our DFT code projects the states on free atoms' orbitals, made orthogonal by Löwdin's method, and our own script averages over energy, so counts and shares are approximate.", "A shell's centre is the mean energy of the middle 80% of its filled states, over all its element's atoms, and its marks are the means around their 10% and 90% points. Its count includes its share of the bonds, so a formally empty shell has one too.", "Energies are from the valence-band top, and states are counted down to −12 eV. A shell may have gaps between its marks, so its centre is a mean and needn't be a level. Weight in a distant band can pull a mark far out, and the centre too.", "The shares of the highest filled and the lowest empty state are means over any states that are degenerate with them. Those within 0.3 eV can differ, since a flatter band nearby can outweigh that state.", "The remaining notes are on the crystal's structure and ground state.", "In a crystal of molecules, the gap in r²SCAN+rVV10 was typically 35 to 45% narrower than by G₀W₀ in our tests."], "caution": "Some of these results are doubtful; see the notes after them.", "values": {"filled_shells": {"C 2p": {"electrons_per_atom": 3.3, "centre_eV": -4.06, "lower_mark_eV": -7.3, "upper_mark_eV": -2.0}, "H 1s": {"electrons_per_atom": 0.7, "centre_eV": -4.8, "lower_mark_eV": -10.2, "upper_mark_eV": -2.1}, "P 3p": {"electrons_per_atom": 2.2, "centre_eV": -4.43, "lower_mark_eV": -10.1, "upper_mark_eV": -1.7}, "O 2p": {"electrons_per_atom": 4.9, "centre_eV": -2.7, "lower_mark_eV": -6.9, "upper_mark_eV": -0.2}, "S 3p": {"electrons_per_atom": 1.3, "centre_eV": -5.92, "lower_mark_eV": -8.9, "upper_mark_eV": -3.1}}, "shares_within_0.3_eV_of_the_valence_band_top_percent": {"O 2p": 97, "C 2p": 2, "the rest": 1}, "shares_within_0.3_eV_of_the_conduction_band_bottom_percent": {"H 1s": 36, "C 2p": 12, "P 3p": 7, "O 2p": 1, "the rest": 44}, "shares_of_the_highest_filled_state_percent": {"O 2p": 96, "C 2p": 3, "H 1s": 1, "the rest": 1}, "shares_of_the_lowest_empty_state_percent": {"H 1s": 34, "C 2p": 14, "P 3p": 7, "O 2p": 1, "S 3p": 1, "the rest": 44}}, "structure": {"cell": {"a": 8.075, "b": 8.851, "c": 9.424, "alpha": 91.01, "beta": 109.32, "gamma": 112.65}, "sites": [["C", "2i", 0.1011, 0.2519, 0.1436], ["C", "2i", 0.0997, 0.3694, 0.4386], ["C", "2i", 0.155, 0.972, 0.7177], ["C", "2i", 0.2231, 0.6861, 0.842], ["C", "2i", 0.2174, 0.4305, 0.1307], ["C", "2i", 0.2755, 0.3372, 0.526], ["C", "2i", 0.2855, 0.0928, 0.8668], ["C", "2i", 0.3795, 0.72, 0.7747], ["H", "2i", 0, 0.1807, 0.0308], ["H", "2i", 0.0056, 0.3479, 0.5042], ["H", "2i", 0.0366, 0.0053, 0.655], ["H", "2i", 0.1256, 0.4961, 0.0884], ["H", "2i", 0.1423, 0.5525, 0.8337], ["H", "2i", 0.1414, 0.4974, 0.417], ["H", "2i", 0.1934, 0.1883, 0.1951], ["H", "2i", 0.2343, 0.9715, 0.6434], ["H", "2i", 0.2042, 0.0998, 0.9369], ["H", "2i", 0.2356, 0.2092, 0.5445], ["H", "2i", 0.2827, 0.7423, 0.9622], ["H", "2i", 0.2882, 0.4303, 0.0501], ["H", "2i", 0.319, 0.669, 0.6536], ["H", "2i", 0.3265, 0.5022, 0.2402], ["H", "2i", 0.354, 0.2166, 0.8419], ["H", "2i", 0.3517, 0.417, 0.6371], ["H", "2i", 0.3756, 0.3632, 0.466], ["H", "2i", 0.3991, 0.0566, 0.9329], ["H", "2i", 0.4681, 0.8524, 0.7883], ["H", "2i", 0.4744, 0.6619, 0.8334], ["H", "2i", 0.5, 0.8567, 0.4874], ["P", "2i", 0.0449, 0.7608, 0.7444], ["O", "2i", 0.0506, 0.7292, 0.268], ["O", "2i", 0.3112, 0.88, 0.1795], ["O", "2i", 0.289, 1.0064, 0.4001], ["O", "2i", 0.3729, 0.7685, 0.4192], ["S", "2i", 0.2478, 0.8505, 0.3078]], "relaxed_in": "r²SCAN+rVV10", "starting_structure": "a measured one from the Crystallography Open Database"}, "ground_state": {"method": "r²SCAN+rVV10", "program": "our DFT code", "energy_above_hull_meV_per_atom": 115, "magnetic_order": "none"}, "notes_on_the_results": {"notes": ["What a shell has below the lowest energy that is counted, as in the 2s bands of N, O and F, is left out, so its count can be short. That limit may run through a band here, so the marks and centres of H 1s and P 3p may depend on it.", "The rest of the states lies in shells that aren't named, such as most elements' outer s, or in no orbital, as between the atoms. At the conduction-band bottom it is so large that the named shells are a poor description.", "The remaining notes are on the crystal's structure and ground state.", "Its volume ends 5% smaller than in the measured structure from which it began. The calculation leaves out thermal and zero-point expansion."]}, "run_times": {"this_property": ["Our DFT code, r²SCAN+rVV10 single point with density of states (70 atoms, 36 k-points, 392-point k-mesh for the density of states): 2.8 min on 16 vCPUs (Intel Xeon)."]}}